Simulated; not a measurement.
{"formula": "La2NiRhSi4", "space_group": "Amm2", "property": "magnetic ground state among collinear orders", "method": {"name": "r²SCAN", "program": "dft", "known_error": "On metals of V to Ni other than oxides and halides in our tests, it told rightly whether a magnet has a net moment or is an antiferromagnet in 82 of 96, made strong magnets' net moments 14% too large on average, and gave moments to 13 of 22 that have no magnetic order. Its competing phases and elements may have used any of our builds. Put on one zero, their energies agreed within 0.13 meV per atom in nine of ten, but about one magnetic run in fifty ended in another state."}, "notes": ["The moments are spins alone, and a site's is that within a sphere whose radius is about 0.4 of its atom's shortest bond.", "Moments that are too large can reverse the polarisation's sign, as they do in iron.", "In our tests r²SCAN made most magnetic metals' net moments too large, a few by over half. A weak moment can be several times too large, and even a large one may not be real."], "caution": "Some of these results are doubtful; see the notes after them.", "values": {"magnetic_order": "ferromagnetic", "kind_of_order_is_decided_in_this_method": false, "net_moment_μB_per_formula_unit": 0.92, "magnetisation_T": 0.072, "site_moments_μB": {"Ni": 0.47, "Rh": 0.28}, "spin_polarisation_at_fermi_level_percent": -1, "list_of_orders": [{"order": "parallel spins", "energy_meV_per_magnetic_atom": 0}, {"order": "spins opposed in all of the Ni–Rh pairs at 8.80 Å (0.3 μB on Ni)", "energy_meV_per_magnetic_atom": 1.7}, {"order": "no moments", "energy_meV_per_magnetic_atom": 1.8}]}, "structure": {"cell": {"a": 4.103, "b": 4.229, "c": 17.149}, "sites": [["La", "2a", 0, 0, 0], ["La", "2b", 0.5, 0, 0.2071], ["Ni", "2a", 0, 0, 0.3532], ["Rh", "2b", 0.5, 0, 0.854], ["Si", "2a", 0, 0, 0.6408], ["Si", "2a", 0, 0, 0.7859], ["Si", "2b", 0.5, 0, 0.4211], ["Si", "2b", 0.5, 0, 0.5663]], "relaxed_in": "r²SCAN", "starting_structure": "a calculated one from the Open Quantum Materials Database"}, "ground_state": {"method": "r²SCAN", "program": "dft", "energy_above_hull_meV_per_atom": 51}, "notes_on_the_results": {"notes": ["By their coarse meshes of k-points, the list's energies can be several meV off.", "The polarisation is averaged over about 0.1 eV, and is negative since it favours the minority spin.", "The magnetic order is undecided, since the lowest states are too close to rank with confidence. One of them has opposed spins and no net moment, and the values are for another. DFT often gives a metal weak moments that the real one lacks, so this one's may not be real.", "This is the lowest state found from 11 collinear starts. The list's distances and energies, per Ni or Rh atom, are from rougher runs with fewer k-points, on the structure relaxed from parallel spins. With the full k-points, and relaxed only where that promised a gain, the best other state lies 2.6 meV per Ni or Rh atom higher."]}}